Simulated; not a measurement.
{"formula": "Mg8Ir2Zn", "space_group": "C2/m", "property": "relaxed structure and formation energy", "method": {"name": "r²SCAN", "program": "our DFT code", "known_error": "On alloys and other crystals with few anions or none in our tests, it missed measured formation enthalpies by 0.05 eV per atom and volumes by 1.5% on average. Its competing phases and elements may have used any of our builds. Put on one zero, their energies agreed within 0.13 meV per atom in nine of ten, but about one magnetic run in fifty ended in another state."}, "notes": ["A learned potential took the relaxation's first steps, and DFT finished it. No distortion of lower symmetry was looked for, except any that an order of spins or orbitals brings, so the crystal may be unstable against one.", "The values with spin–orbit coupling rest on a further run, with no atom moved. All the others leave it out. In our tests on six compounds, our DFT code and VASP differed by 0.01 eV per atom on average in the coupling's effect on the formation energy.", "The hull is built from a list of measured and predicted phases of these elements, in the same method. Most of those were relaxed by a learned potential and then loosely by DFT, which in a few left the potential's cell as it was.", "In our tests the cohesive energies of 22 transition metals missed by 0.4 eV per atom on average, and a compound carries its elements' errors in proportion.", "The states at the Fermi level are averaged over about 0.1 eV.", "A label such as Mg1 counts that element's sites, in the structure's order.", "The formation energy is relative to hcp Mg, fcc Ir and hcp Zn.", "Our list of phases has no other structure of this formula, so none was compared."], "values": {"formation_energy_eV_per_atom": -0.244, "energy_above_hull_meV_per_atom": 55, "cohesive_energy_eV_per_atom": 2.92, "band_gap_eV": 0.0, "states_at_fermi_level_per_eV_per_atom": 0.25, "unenhanced_sommerfeld_coefficient_mJ_per_K2_per_mol_of_atoms": 0.59, "density_g_per_cm3": 5.36, "volume_Å3_per_atom": 18.14, "magnetic_order": "none", "formation_energy_with_spin_orbit_eV_per_atom": -0.232, "band_gap_with_spin_orbit_eV": 0.0, "states_at_fermi_level_with_spin_orbit_per_eV_per_atom": 0.26, "dimensions_of_bonding": 3, "is_polar": false, "nearest_neighbours_Å": {"Mg–Ir": 2.66, "Mg–Zn": 2.81}, "neighbours": {"Mg1": "3 Ir (2 at 2.66 and 1 at 2.91 Å), 1 Zn at 2.86 Å and 6 Mg at 2.88 to 3.05 Å", "Mg2": "3 Ir (1 at 2.70 and 2 at 2.94 Å), 1 Zn at 2.81 Å and 8 Mg at 2.81 to 3.12 Å [distorted cuboctahedron]", "Mg3": "3 Ir (1 at 2.72 and 2 at 2.80 Å), 8 Mg at 2.81 to 3.18 Å and 2 Zn at 3.22 Å", "Mg4": "1 Ir at 2.69 Å, 7 Mg at 2.90 to 3.18 Å and 2 Zn at 3.02 Å", "Ir": "10 Mg at 2.66 to 2.94 Å", "Zn": "12 Mg at 2.81 to 3.22 Å [cuboctahedron]"}, "shortest_distances_of_other_pairs_Å": {"Ir–Ir": 3.69, "Ir–Zn": 3.99}, "lowest_mixture_of_other_formulas": [{"formula": "Mg44Ir7", "space_group": "F-43m", "share_of_atoms": 0.47, "formation_energy_eV_per_atom": -0.228, "structure_is_from": "the Materials Project"}, {"formula": "Mg3Ir", "space_group": "P6_3cm", "share_of_atoms": 0.348, "formation_energy_eV_per_atom": -0.35, "structure_is_from": "the Materials Project"}, {"formula": "Mg2IrZn3", "space_group": "R-3m", "share_of_atoms": 0.182, "formation_energy_eV_per_atom": -0.386, "structure_is_from": "Alexandria"}], "energy_above_that_mixture_meV_per_atom": 55}, "structure": {"cell": {"a": 14.461, "b": 4.439, "c": 6.748, "beta": 112.88}, "sites": [["Mg", "4i", 0.1208, 0, 0.4512], ["Mg", "4i", 0.1761, 0, 0.9166], ["Mg", "4i", 0.3321, 0, 0.7653], ["Mg", "4i", 0.4663, 0, 0.2676], ["Ir", "4i", 0.2956, 0, 0.3389], ["Zn", "2a", 0, 0, 0]], "relaxed_in": "r²SCAN", "before_relaxation": {"source": "a calculated one from the Alexandria database", "space_group": "C2/m", "cell": {"a": 14.667, "b": 4.452, "c": 6.782, "beta": 112.44}, "sites": [["Mg", "4i", 0.1203, 0, 0.451], ["Mg", "4i", 0.1755, 0, 0.9165], ["Mg", "4i", 0.33, 0, 0.7617], ["Mg", "4i", 0.4673, 0, 0.2658], ["Ir", "4i", 0.2965, 0, 0.3348], ["Zn", "2a", 0, 0, 0]]}}, "notes_on_the_results": {"notes": ["No lower state came from starting with parallel or opposed spins."]}, "run_times": {"relaxation_and_ground_state": ["The learned potential PET-MAD, first guess at the structure, which DFT may not use (11 atoms): 11 s on 4 vCPUs (AMD EPYC).", "Our DFT code, r²SCAN single point, 5 runs (11 atoms): from 10 s (48 k-points, spin-polarised) to 15 s (200 k-points, light settings) on 4 vCPUs (AMD EPYC), summing to 64 s.", "Our DFT code, r²SCAN single point, 8 runs: from 8 s (11 atoms, 160 k-points, spin-polarised, light settings) to 20 s (22 atoms, 96 k-points, spin-polarised, light settings) on 16 vCPUs, summing to 1.9 min.", "Our DFT code, r²SCAN relaxation, 2 runs (11 atoms): 11 s (432 k-points, 5 steps) and 13 s (192 k-points, 6 steps) on 16 vCPUs (AMD EPYC).", "Our DFT code, r²SCAN single point with band energies (11 atoms, 243 k-points, bands at 282 k-points): 11 s on 16 vCPUs (AMD EPYC).", "Our DFT code, r²SCAN single point with density of states (11 atoms, 135 k-points, 1,080-point k-mesh for the density of states): 9 s on 16 vCPUs (AMD EPYC).", "Our DFT code, r²SCAN+SOC single point with density of states (11 atoms, 135 k-points, 1,080-point k-mesh for the density of states): 38 s on 16 vCPUs (AMD EPYC).", "Together these used 58 vCPU-minutes."]}}